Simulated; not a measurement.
{"step": "CH2CH* → CH2* + CH*", "face": "δ-Ni₂Si(100)", "about": "Part of a network of reactions for the thermal atomic layer deposition of Ni2Si on itself. The slab was cut from the crystal at rev-vdW-DF2's lattice (a = 5.016, b = 3.715, c = 7.040 Å), and is 6.9 Å thick, with its lowest 44% of atoms held and Ni outermost. In rev-vdW-DF2 it had the lowest surface energy, by only 1 to 3%, of 57 endings of 9 low-index faces that aren't polar, each in its smallest cell, at chemical potentials midway between those of the film's equilibria with its two neighbouring solids. In rev-vdW-DF2's tests of this slab with Cl, CO and an adatom, a finer k-mesh than the energies' moved an energy of adsorption by up to 0.007 eV (0.5%), a wider cell (where the site was the same) by 0.009 eV (0.7%), and more held layers by 0.07 eV (5.0%), where the percentages are of those energies' mean size. The film is taken to be this form of the crystal, though it may grow in another, or be amorphous.", "method": "Plane-wave PAW DFT in our DFT code. rev-vdW-DF2 made the structures and vibrations, from starts that learned potentials proposed, and r²SCAN+rVV10, optB88-vdW and RPBE are single points on those structures. optB88-vdW is close kin to rev-vdW-DF2, so their agreement shows little, and RPBE has no dispersion, so it binds large fragments too weakly. A star marks what is adsorbed. Each fragment is alone in its cell on a clean face, where a film that grows is crowded and rough. Energies are electronic, with no zero-point energy unless they say so. The slab is Ni48Si24, with its lowest 32 atoms held, in a cell of 1.05 nm² by 22.5 Å, with a dipole correction. Its k-mesh is 2×2 shifted for structures and 3×3 for energies, which are extrapolated from a Gaussian smearing of 0.2 eV. Each energy had a search for lower electronic states. rev-vdW-DF2's also tested for a magnet, and the other methods have spin only where it found one. Wavenumbers are with the slab held still, so by the reduced mass the stretch of a bond to one of its atoms is too low, by up to about half where that atom is much the lighter. Reactants and products are each at their lowest found, and apart, from runs that aren't among those timed here. Atoms count as bonded within 1.22 times the sum of their covalent radii plus 0.1 Å, and hollows of different stacking aren't told apart.", "search": "The learned potential PET-MAD began 18 scans and 40 guesses with the bonds half made, and refined the lowest, which it also tried at 24 other places. Another learned potential climbed from 32 copies of the lowest tops. DFT tried 2 of the lowest paths, and a lower one may exist. Moves between sites and conformers are taken to be faster than the step. One calculator jumped between all these structures, which is the likely cause of any warning on its trajectory's energy.", "known_errors": ["Against 15 barriers of small molecules on Ru, Rh, Ir and NiAl, derived from measurements (three are those of functionals that match molecular beams, one of them RPBE), the mean absolute error was 0.41 eV (46% of the mean size) in rev-vdW-DF2, 0.50 (55%) in r²SCAN+rVV10, 0.35 (39%) in optB88-vdW and 0.16 (18%) in RPBE. On average rev-vdW-DF2 put the 7 from the gas 0.56 eV (77%) too low, the 5 splittings on the surface 0.29 eV (31%) too low and the 3 recombinations 0.28 eV (22%) too high. In rev-vdW-DF2, 29 differences between them of over 0.2 eV (0.87 on average) were 58% off, and 86% had the right sign. So rev-vdW-DF2 missed our pass mark (0.2 eV and 25%, with differences under 50% off and 85% right in sign). RPBE met it. Trends between faces are barely tested. No measured case had a halogen, a precursor or a large ligand, or was on Mo or a silicide.", "A random 162 steps were searched again on PET-MAD alone, about three times as hard and from another seed. In rev-vdW-DF2 its top was over 0.1 eV lower (about 14% of a typical barrier) in 24, and that much higher in 11. Only 10 of the lower ones were converged saddles that lead to the products, and those were at most 0.5 eV lower.", "As a test of the program alone, VASP made r²SCAN+rVV10 single points on the same structures for 1099 steps of smaller fragments without spin. Its barriers differed from our DFT code's by a mean 0.004 eV (0.6% of their mean size), and by at most 0.03."], "outcome": "The top is a saddle that was converged on DFT's forces, with a negative curvature along its mode. DFT relaxations from its two sides gave the structures before and after it. Those could stop at 0.05 eV/Å, so either may be a shelf and no true minimum.", "top_above_the_reactants_eV": {"rev-vdW-DF2": 1.3, "r²SCAN+rVV10": 1.26, "optB88-vdW": 1.39, "RPBE": 1.42, "range": "0.16 eV, 12% of their mean size (0.13 eV without RPBE)"}, "reaction_energy_eV": {"rev-vdW-DF2": 0.8, "r²SCAN+rVV10": 0.75, "optB88-vdW": 0.81, "RPBE": 0.92, "range": "0.17 eV, 21% of their mean size (0.06 eV without RPBE)", "signs": "agree"}, "rates": {"about": "By transition-state theory, at kT/h over the highest in free energy of the top and the two sides, with no tunnelling, diffusion or count of equivalent paths. Where two fragments meet, a constant is per site, and is to be multiplied by both coverages. The adsorbate's atoms vibrate harmonically on a rigid slab, with imaginary modes and those under 50 cm⁻¹ raised to that, which understates the entropy of what is loosely bound.", "°C": [200, 300, 400], "forward": {"rev-vdW-DF2_zero_point_change_to_the_top_eV": -0.11, "rev-vdW-DF2_prefactor_over_the_top_at_300_°C_per_s": "4.3e+12", "log10_rate_constant_per_s": {"rev-vdW-DF2": [-0.1, 2.2, 3.8], "r²SCAN+rVV10": [0.3, 2.5, 4.1], "optB88-vdW": [-1.1, 1.3, 3.1], "RPBE": [-1.3, 1.1, 2.9], "range": [1.6, 1.4, 1.2], "range_without_RPBE": [1.4, 1.2, 1.0]}}, "backward": {"rev-vdW-DF2_zero_point_change_to_the_top_eV": -0.03, "rev-vdW-DF2_prefactor_over_the_top_at_300_°C_per_s": "6.6e+12", "log10_rate_constant_per_s": {"rev-vdW-DF2": [7.7, 8.6, 9.3], "r²SCAN+rVV10": [7.7, 8.6, 9.3], "optB88-vdW": [6.8, 7.9, 8.7], "RPBE": [7.8, 8.7, 9.3], "range": [1.0, 0.8, 0.6], "range_without_RPBE": [0.9, 0.7, 0.6]}}}, "in_rev-vdW-DF2": {"apart": {"CH2CH*": "C to 1 Ni and 1 Si; C to 1 Ni", "CH2*": "C to 1 Ni and 1 Si", "CH*": "C to 3 Ni and 1 Si"}, "along_the_path": {"before": {"eV_against_the_top_on_the_structures_mesh": -1.23, "parting_C1–C3_Å": 1.41, "bonded": "C to 2 Ni; C to 1 Ni"}, "top": {"eV_against_the_top_on_the_structures_mesh": 0.0, "parting_C1–C3_Å": 2.05, "bonded": "C to 2 Ni and 1 Si; C to 1 Ni and 1 Si"}, "after": {"eV_against_the_top_on_the_structures_mesh": -0.34, "parting_C1–C3_Å": 2.78, "bonded": "C to 3 Ni and 1 Si; C to 1 Ni and 1 Si"}}, "at_the_top": {"bonds_to_the_slab_Å": {"C1–Ni(s)": [1.89, 1.94], "C1–Si(s)": [2.05], "C3–Si(s)": [1.93], "C3–Ni(s)": [1.98]}, "own_bonds_Å": {"C1–H2": 1.1, "C3–H4": 1.1, "C3–H5": 1.1}, "bader_charge_e": -1.34, "bader_charges_e": {"C1": -0.75, "H2": 0.07, "C3": -0.78, "H4": 0.07, "H5": 0.05}, "work_function_eV": {"clean": 4.95, "with_it": 4.64}, "d_band_centre_of_the_bonded_atoms_when_clean_eV": -1.33, "largest_move_of_a_slab_atom_Å": 0.21, "wavenumbers_cm-1": "349i 242 318 420 531 539 611 645 803 807 915 1310 2958 2964 3045", "structure_Å": "C1 0.00 0.00 0.89; H2 0.16 0.29 1.95; C3 -0.27 -2.02 1.11; H4 -1.29 -1.73 1.39; H5 0.27 -2.45 1.97; Si(s) 0.78 0.94 -0.75; Ni(s) -1.41 1.05 0.08; Ni(s) 1.19 -1.20 0.05; Si(s) -0.38 -2.95 -0.58"}}, "run_times": ["a search for a fragment's poses with the learned potential PET-MAD (77 atoms): 173 s on 16 vCPUs (AMD EPYC).", "a search for a step's saddles with the learned potential PET-MAD (77 atoms): 693 s on 16 vCPUs (AMD EPYC).", "rev-vdW-DF2 search for a saddle and its ends in our DFT code, with the learned potential PET-MAD choosing the steps (77 atoms): 535 s on 16 vCPUs (AMD EPYC).", "rev-vdW-DF2 relaxation of a slab in our DFT code (72 atoms): 23 s on 16 vCPUs (AMD EPYC).", "rev-vdW-DF2 single point on a slab in our DFT code, with a search for lower electronic states, 3 runs (72 to 77 atoms): 21 to 265 s each on 16 vCPUs (AMD EPYC).", "r²SCAN+rVV10 single point on a slab in our DFT code, with a search for lower electronic states, 2 runs (72 to 77 atoms): 89 to 182 s each on 16 vCPUs (AMD EPYC).", "optB88-vdW single point on a slab in our DFT code, with a search for lower electronic states, 2 runs (72 to 77 atoms): 32 to 63 s each on 16 vCPUs (AMD EPYC).", "RPBE single point on a slab in our DFT code, with a search for lower electronic states, 2 runs (72 to 77 atoms): 25 to 26 s each on 16 vCPUs (AMD EPYC).", "searches for saddles and their ends with a learned potential, and not DFT (77 atoms): 27 s on one shared H100.", "rev-vdW-DF2 force constants of an adsorbate by finite differences in our DFT code (77 atoms): 295 s on 16 vCPUs (AMD EPYC)."]}